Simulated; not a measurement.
{"formula": "KOs2O6", "space_group": "Fd-3m", "property": "relaxed structure and ground state", "method": {"name": "LDA", "program": "dft", "in_general": "The crystal is relaxed with density functional theory in a plane-wave PAW code, using LDA, the local density approximation, with spin. DFT starts from a learned potential's guess (PET-MAD or PET-OMat) where that lies near the starting structure, and from the starting structure too where the guess goes far. A few collinear magnetic orders are tried wherever a moment survives, and the relaxation keeps the starting symmetry unless such an order lowers it. All this is at 0 K, for perfectly ordered crystals, without zero-point energy, spin–orbit coupling, a Hubbard U or long-range dispersion forces.", "caveats": ["Its PAW files were made for PBE, and in tests two programs' LDA formation energies typically differed by 0.01 eV per atom, and by 0.02 in oxides."]}, "values": {"volume_Å3_per_atom": 13.93, "density_g_per_cm3": 6.83, "formation_energy_eV_per_atom": -1.506, "band_gap_eV": 0.0, "magnetic_order": "none"}, "structure": {"origin_choice": 2, "cell": {"a": 10.01}, "sites": [["K", "8a", 0.125, 0.125, 0.125], ["Os", "16d", 0.5, 0.5, 0.5], ["O", "48f", 0.4344, 0.125, 0.125]], "relaxed_in": "LDA", "starting_structure": "a measured one from the Crystallography Open Database", "before_relaxation": {"space_group": "Fd-3m", "origin_choice": 2, "cell": {"a": 10.086}, "sites": [["K", "8a", 0.125, 0.125, 0.125], ["Os", "16d", 0.5, 0.5, 0.5], ["O", "48f", 0.436, 0.125, 0.125]]}}, "measured": ["Measured at an unlisted temperature: a = 10.086 Å (Journal of Solid State Chemistry 179, 336, 2006; COD 1529026). The relaxed volume is 2.2% smaller. In the measured cell, the relaxed fractional coordinates put every atom within 0.02 Å of its measured place."], "notes_on_the_results": {"notes": ["Relaxed KOs₂O₆: space group Fd-3m, 18 atoms in the primitive cell, 13.93 Å³ per atom, 6.83 g/cm³", "Neighbours: K has 18 O (6 at 3.10 and 12 at 3.59 Å). Os has 6 O at 1.89 Å [OsO₆ octahedron]. O has 2 Os at 1.89 Å (139° apart) and 3 K (1 at 3.10 and 2 at 3.59 Å). The shortest Os–Os distance is 3.54 Å.", "Formation energy: −1.506 eV per atom, from bcc K (space group Im-3m), hcp Os (space group P6_3/mmc) and O₂ molecules.", "Magnetism: no moments. No lower state came from starting with parallel or opposed spins.", "Band gap (LDA): none, as the valence and conduction bands overlap, by at least 0.58 eV. The density of states at the Fermi level, averaged over about 0.1 eV, is 0.28 per eV per atom."]}, "run_times": {"this_calculation": ["LDA single point, 8 runs: from 4 s (18 atoms, 4×4×4 k-mesh, light settings) to 20 s (36 atoms, 32 k-points, spin-polarised, light settings) on 4 vCPUs (AMD EPYC), summing to 81 s.", "LDA relaxation (18 atoms, 6×6×6 k-mesh, 5 steps): 10 s on 4 vCPUs (AMD EPYC).", "LDA single point with band energies, 3 runs (18 atoms, 6×6×6 k-mesh): from 7 s (bands at 10 k-points) to 10 s (bands at 45 k-points) on 4 vCPUs (AMD EPYC), summing to 25 s.", "LDA single point with band energies (18 atoms, 6×6×6 k-mesh, bands at 133 k-points): 16 s on 16 vCPUs (Intel Xeon).", "Together these used 12 vCPU-minutes."]}}